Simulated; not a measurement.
{"material": "amorphous Si₆₃H₁₉N₁₈ at 2.310 g/cm³", "nominal_atomic_percent": {"H": 19.0, "N": 18.0, "Si": 63.0}, "how_its_cells_were_made": "Learned potentials (NEPs) cooled 6 melts of about 114 atoms (starting temperature 3000 to 3400 K) at 6.6 to 27 K/ps, at the stated density. Of several coolings of each, the amorphous one of lowest energy was annealed by the learned potential PET-MAD. The amorphous ones were 6 from NEP89. VASP, in r²SCAN+rVV10 without spin, then relaxed each glass's atoms at 0 K. Springs hindered gas molecules from forming while it was hot. The density is an input. So fast a quench leaves far more dangling bonds than a real film has, and the composition may really crystallise or unmix.", "cell": "Number 3 of 6. One cell's values scatter about the glass's.", "atoms_in_the_cell": {"H": 22, "N": 20, "Si": 72}, "structure": {"method": "A learned potential's quench, last relaxed in r²SCAN+rVV10 by our DFT code.", "cubic_cell_side_angstrom": 11.866, "positions_angstrom": {"H": [[7.55, 2.01, 2.34], [11.3, 4.16, 5.68], [9.58, 3.57, 3.67], [10.24, 1.25, 11.68], [10.62, 5.62, 7.07], [8.67, 2.8, 0.4], [7.17, 3.81, 1.83], [4.61, 0.59, 7.11], [4.2, 0.8, 4.76], [3.95, 4.7, 3.34], [10.87, 2.56, 11.02], [8.43, 4.37, 5.77], [8.35, 1.7, 7.82], [2.37, 4.88, 8.32], [4.98, 1.44, 8.94], [7.36, 6.23, 3.39], [10.96, 4.13, 0.92], [0.34, 1.6, 1.13], [0.01, 4.07, 8.12], [6.85, 3.4, 3.78], [0.15, 5.27, 2.53], [6.72, 5.18, 4.9]], "N": [[3.89, 4.72, 0.4], [5.17, 5.45, 7.06], [1.98, 3.46, 1.98], [7.58, 4.98, 10.63], [3.19, 7.2, 11.01], [8.76, 6.66, 8.62], [8.05, 3.49, 6.1], [7.16, 8.42, 1.99], [5.85, 6.68, 0.15], [5.21, 2.99, 5.82], [1.21, 5.2, 11.61], [8.58, 6.24, 1.11], [10.28, 5.76, 10.79], [5.64, 2.96, 11.03], [6.51, 3.5, 8.4], [6.52, 4.43, 1.36], [4.96, 5.37, 9.77], [11.41, 3.27, 10.52], [9.31, 3.92, 8.74], [4.58, 2.45, 1.84]], "Si": [[3.93, 7.91, 2.7], [0.28, 8.48, 10.44], [2.94, 3.44, 8.38], [7.28, 7.56, 8.44], [6.22, 4.16, 9.95], [1.42, 9.53, 4.73], [1.69, 10.08, 1.29], [11.53, 0.62, 0.22], [3.94, 9.8, 4.15], [7.06, 11.55, 8.88], [7.55, 10.1, 2.19], [10.9, 3.24, 8.87], [3.8, 8.27, 7.98], [9.02, 10.33, 10.69], [1.75, 7.82, 1.88], [8.72, 1.73, 1.45], [5.19, 3.59, 0.71], [11.1, 1.0, 4.57], [5.75, 6.07, 5.56], [0.38, 10.11, 6.69], [9.25, 11.59, 4.97], [5.68, 8.08, 1.16], [10.07, 7.92, 3.69], [10.06, 6.93, 7.48], [0.14, 8.17, 8.13], [10.38, 8.92, 11.82], [4.73, 1.61, 10.38], [1.76, 10.23, 10.79], [5.36, 9.6, 11.32], [3.82, 2.2, 5.12], [10.14, 6.68, 0.47], [5.25, 6.47, 8.45], [5.82, 11.59, 6.94], [6.82, 8.08, 6.15], [5.09, 3.76, 7.38], [0.54, 7.57, 3.85], [2.32, 3.99, 0.28], [8.99, 5.34, 9.72], [9.37, 11.33, 8.63], [7.21, 5.61, 0.33], [1.81, 6.14, 5.29], [9.62, 10.16, 3.18], [4.98, 9.51, 6.3], [1.57, 6.91, 11.63], [5.63, 11.84, 11.68], [11.15, 0.97, 8.49], [5.91, 11.21, 3.4], [10.44, 2.56, 2.97], [0.47, 0.64, 6.55], [2.49, 2.29, 10.44], [11.42, 4.68, 11.48], [3.51, 8.79, 10.25], [7.04, 0.46, 5.08], [3.9, 6.12, 4.15], [0.52, 3.87, 2.88], [4.42, 6.04, 11.26], [9.89, 10.19, 6.66], [2.86, 11.49, 2.78], [3.38, 3.06, 2.91], [4.74, 0.68, 1.85], [9.11, 8.19, 5.79], [0.85, 4.01, 5.22], [1.99, 6.93, 7.48], [7.09, 9.41, 9.82], [1.99, 2.41, 6.5], [7.9, 11.61, 0.42], [0.65, 11.36, 3.46], [0.96, 0.5, 10.15], [11.19, 10.56, 1.45], [8.09, 3.15, 7.79], [6.82, 2.77, 5.11], [8.18, 7.12, 2.54]]}}, "density": {"method": "It's an input.", "g_per_cm3": 2.31}, "pressure": {"method": "The static pressure at that density, in r²SCAN+rVV10 by our DFT code.", "known_error": "It was within 1.5 GPa of VASP's in 19 films. It depends on the quench, and isn't a prediction of a deposited film's stress.", "gpa": 2.7}, "thermal_conductivity": {"method": "Calculated by the harmonic theory of Allen and Feldman, in r²SCAN+rVV10 without spin, by our plane-wave PAW DFT code. That relaxed the cell's atoms again at its volume, to 0.003 eV/Å, and found its force constants by perturbation theory, at 500 eV and the k-point (¼, ¼, ¼). They were interpolated to 4×4×4 wavevectors. The long-ranged forces of the Born charges are left out in this cell, where the filled and empty levels at that k-point, which may be a defect's, lie within 0.5 eV, and the levels there are smeared by 0.05 eV. A mode's diffusivity sums its couplings to the others by the heat flux, and we gave that sum's delta function a Gaussian's standard deviation of 1.3 meV, which is four spacings of the lower half of the modes. The modes have Bose–Einstein statistics, and the structure is frozen at every temperature. Anharmonicity, the long free paths of sound waves, any electrons' heat and a film's interfaces are left out.", "known_error": "It failed its check, and can read far too low. For 17 films of silicon nitride, silicon and carbon at room temperature, it gave a median 0.7 of the measured value, and 0.4 to 1.0 for eight in ten. It told them apart no better than one constant does. Hydrogenated silicon came out at a third of the measured value, and a bulk diamond-like carbon at under a tenth. Three carbon films read 0.8 to 1.5 at room temperature, and 0.4 to 0.9 at 100 K.", "cautions": ["Some of these results are doubtful; see the notes after them."], "at_300_k_w_per_m_k": 0.664, "along_x_y_and_z_at_300_k_w_per_m_k": [0.702, 0.624, 0.667], "by_temperature_w_per_m_k": {"100 K": 0.367, "150 K": 0.497, "200 K": 0.579, "250 K": 0.63, "300 K": 0.664, "400 K": 0.704, "500 K": 0.726, "600 K": 0.738}, "notes_on_the_results": {"cautions": ["In this cell, halving or doubling the Gaussian changes the value at 100 K by 13%."]}}, "run_times": ["r²SCAN+rVV10 relaxation, perturbation theory and Allen–Feldman sums in our DFT code (114 atoms): 683 s on 16 vCPUs (AMD EPYC)."]}